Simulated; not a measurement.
{"formula": "Li2YbNb2O7", "space_group": "Imm2", "property": "Bader charges", "method": {"name": "r²SCAN, with Bader's analysis of the density", "program": "our DFT code", "known_error": "In our tests on over 100 crystals, our DFT code's and VASP's mean charges of an element differed by 0.01 e in the median, and by about 0.3 e at most, in perchlorates, where our DFT code's match a calculation with all the electrons."}, "notes": ["Sites are numbered by element in the order of the structure's list, and are given only where an element's atoms differ by 0.05 e or more.", "A Bader charge is not an oxidation state: in a salt it's usually smaller, and in an alloy it also counts how the atoms share the space.", "Our own script averages the atoms' charges, and gives any maximum of the density on a bond between two like atoms of a non-metal or metalloid to those atoms.", "The values leave out spin–orbit coupling.", "The remaining notes are on the crystal's structure and ground state.", "r²SCAN binds trivalent Yb too weakly, by about 0.6 eV for each Yb atom beyond its usual error, and divalent YbCl₂ by 0.4, in our tests against measurement. It also puts Yb's filled 4f levels too high, which narrows the gap of a compound of divalent Yb or closes it.", "Without a U, r²SCAN can turn an insulating oxide or halide with moments into a metal.", "r²SCAN can give a metal moments that are too large, or that the real one lacks, and can choose the wrong order."], "caution": "Some of these results are doubtful; see the notes after them.", "structure": {"cell": {"a": 3.925, "b": 18.039, "c": 3.965}, "sites": [["Li", "4d", 0, 0.2534, 0], ["Yb", "2a", 0, 0, 0.4178], ["Nb", "4d", 0, 0.386, 0.4804], ["O", "2b", 0, 0.5, 0.5401], ["O", "4d", 0, 0.098, -0.0077], ["O", "4d", 0, 0.2822, 0.5043], ["O", "4d", 0, 0.398, -0.0027]], "relaxed_in": "r²SCAN", "starting_structure": "a calculated one from the Alexandria database"}, "values": {"mean_charges_e": null}, "ground_state": {"method": "r²SCAN", "program": "our DFT code", "energy_above_hull_meV_per_atom": 52, "magnetic_order": "ferromagnetic", "kind_of_order_is_decided_in_this_method": false}, "notes_on_the_results": {"notes": ["A run for this analysis departs from the ground state's: a moment differs by 0.58 μB. So one of the two isn't converged, or they are in different states. For that reason its figures, which follow, don't count as the crystal's values.", "Bader charges, in e, as each element's mean: Li +0.91, Yb +1.85, Nb +2.82 and O −1.33.", "Where an element's atoms differ, their charges by site are: O1 −1.36, O2 −1.31, O3 −1.36 and O4 −1.30.", "The atoms' regions have mean volumes, in Å³, of: Li 3.2, Yb 14.2, Nb 9.0 and O 14.5.", "The remaining notes are on the crystal's structure and ground state.", "The magnetic order is undecided, since the lowest states are too close to rank with confidence.", "Spin–orbit coupling takes the ground state's density of states at the Fermi level from 0.45 to 0.64 per eV per atom. So large a change may come from a sharp peak, and is then unreliable.", "Spin–orbit coupling takes the ground state's largest spin moment from 0.30 to 0.19 μB."]}, "run_times": {"this_property": ["Our DFT code, r²SCAN single point with Bader charges (12 atoms, 640 k-points, spin-polarised): 2.4 min on 16 vCPUs (Intel Xeon)."]}}